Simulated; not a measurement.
{"formula": "SiC", "space_group": "R3m", "property": "relaxed structure and formation energy", "method": {"name": "r²SCAN", "program": "dft", "known_error": "On alloys and other crystals with few anions or none in our tests, it missed measured formation enthalpies by 0.05 eV per atom and volumes by 1.5% on average. Its competing phases and elements may have used any of our builds. Put on one zero, their energies agreed within 0.13 meV per atom in nine of ten, but about one magnetic run in fifty ended in another state."}, "notes": ["A learned potential took the relaxation's first steps, and DFT finished it. No distortion of lower symmetry was looked for, except any that an order of spins or orbitals brings, so the crystal may be unstable against one.", "The hull is built from a list of measured and predicted phases of these elements, in the same method. Most of those were relaxed by a learned potential and then loosely by DFT, which in a few left the potential's cell as it was.", "A label such as Si1 counts that element's sites, in the structure's order.", "A crystal with this formula and space group has been made, but this one began from another, predicted structure, and needn't have the same arrangement of atoms.", "The formation energy is relative to diamond Si and graphite.", "The list of phases keeps few compounds that are far from stable, so others may well be bound, and the lowest mixture would then be lower.", "The gap in r²SCAN is typically 20 to 30% too narrow, by our tests."], "structure": {"cell": {"a": 3.078, "c": 188.875}, "sites": [["Si", "3a", 0, 0, 0], ["Si", "3a", 0, 0, 0.0267], ["Si", "3a", 0, 0, 0.0534], ["Si", "3a", 0, 0, 0.08], ["Si", "3a", 0, 0, 0.1333], ["Si", "3a", 0, 0, 0.1733], ["Si", "3a", 0, 0, 0.2133], ["Si", "3a", 0, 0, 0.2666], ["Si", "3a", 0, 0, 0.2933], ["Si", "3a", 0, 0, 0.32], ["Si", "3a", 0, 0, 0.3734], ["Si", "3a", 0, 0, 0.4267], ["Si", "3a", 0, 0, 0.4533], ["Si", "3a", 0, 0, 0.48], ["Si", "3a", 0, 0, 0.5333], ["Si", "3a", 0, 0, 0.56], ["Si", "3a", 0, 0, 0.5867], ["Si", "3a", 0, 0, 0.64], ["Si", "3a", 0, 0, 0.68], ["Si", "3a", 0, 0, 0.7334], ["Si", "3a", 0, 0, 0.7733], ["Si", "3a", 0, 0, 0.8267], ["Si", "3a", 0, 0, 0.8533], ["Si", "3a", 0, 0, 0.9067], ["Si", "3a", 0, 0, 0.9467], ["C", "3a", 0, 0, 0.01], ["C", "3a", 0, 0, 0.0367], ["C", "3a", 0, 0, 0.0633], ["C", "3a", 0, 0, 0.09], ["C", "3a", 0, 0, 0.1434], ["C", "3a", 0, 0, 0.1834], ["C", "3a", 0, 0, 0.2233], ["C", "3a", 0, 0, 0.2766], ["C", "3a", 0, 0, 0.3033], ["C", "3a", 0, 0, 0.33], ["C", "3a", 0, 0, 0.3834], ["C", "3a", 0, 0, 0.4367], ["C", "3a", 0, 0, 0.4633], ["C", "3a", 0, 0, 0.49], ["C", "3a", 0, 0, 0.5433], ["C", "3a", 0, 0, 0.57], ["C", "3a", 0, 0, 0.5967], ["C", "3a", 0, 0, 0.65], ["C", "3a", 0, 0, 0.69], ["C", "3a", 0, 0, 0.7434], ["C", "3a", 0, 0, 0.7834], ["C", "3a", 0, 0, 0.8367], ["C", "3a", 0, 0, 0.8633], ["C", "3a", 0, 0, 0.9167], ["C", "3a", 0, 0, 0.9567]], "relaxed_in": "r²SCAN", "before_relaxation": {"source": "a calculated one from the Materials Project", "space_group": "R3m", "cell": {"a": 3.098, "c": 189.494}, "sites": [["Si", "3a", 0, 0, 0], ["Si", "3a", 0, 0, 0.0266], ["Si", "3a", 0, 0, 0.0532], ["Si", "3a", 0, 0, 0.0798], ["Si", "3a", 0, 0, 0.1332], ["Si", "3a", 0, 0, 0.1732], ["Si", "3a", 0, 0, 0.2132], ["Si", "3a", 0, 0, 0.2663], ["Si", "3a", 0, 0, 0.2931], ["Si", "3a", 0, 0, 0.32], ["Si", "3a", 0, 0, 0.3732], ["Si", "3a", 0, 0, 0.4265], ["Si", "3a", 0, 0, 0.4532], ["Si", "3a", 0, 0, 0.4798], ["Si", "3a", 0, 0, 0.5332], ["Si", "3a", 0, 0, 0.5598], ["Si", "3a", 0, 0, 0.5863], ["Si", "3a", 0, 0, 0.6399], ["Si", "3a", 0, 0, 0.68], ["Si", "3a", 0, 0, 0.7332], ["Si", "3a", 0, 0, 0.7732], ["Si", "3a", 0, 0, 0.8265], ["Si", "3a", 0, 0, 0.8532], ["Si", "3a", 0, 0, 0.9064], ["Si", "3a", 0, 0, 0.9464], ["C", "3a", 0, 0, 0.01], ["C", "3a", 0, 0, 0.0366], ["C", "3a", 0, 0, 0.0632], ["C", "3a", 0, 0, 0.0898], ["C", "3a", 0, 0, 0.1432], ["C", "3a", 0, 0, 0.1832], ["C", "3a", 0, 0, 0.2232], ["C", "3a", 0, 0, 0.2763], ["C", "3a", 0, 0, 0.3032], ["C", "3a", 0, 0, 0.33], ["C", "3a", 0, 0, 0.3832], ["C", "3a", 0, 0, 0.4365], ["C", "3a", 0, 0, 0.4632], ["C", "3a", 0, 0, 0.4898], ["C", "3a", 0, 0, 0.5432], ["C", "3a", 0, 0, 0.5698], ["C", "3a", 0, 0, 0.5963], ["C", "3a", 0, 0, 0.65], ["C", "3a", 0, 0, 0.69], ["C", "3a", 0, 0, 0.7432], ["C", "3a", 0, 0, 0.7832], ["C", "3a", 0, 0, 0.8365], ["C", "3a", 0, 0, 0.8632], ["C", "3a", 0, 0, 0.9164], ["C", "3a", 0, 0, 0.9565]]}}, "values": {"formation_energy_eV_per_atom": -0.299, "energy_above_hull_meV_per_atom": 0, "cohesive_energy_eV_per_atom": 6.44, "band_gap_eV": 2.33, "gap_is_direct": false, "least_direct_gap_eV": 3.51, "density_g_per_cm3": 3.22, "volume_Å3_per_atom": 10.33, "magnetic_order": "none", "dimensions_of_bonding": 3, "is_polar": true, "nearest_neighbours_Å": {"Si–C": 1.88}, "neighbours": {"Si1, Si2, Si3, Si4, Si5, Si6, Si7, Si8, Si9, Si10, Si11, Si12, Si13, Si14, Si15, Si16, Si17, Si18, Si19, Si20, Si21, Si22, Si23, Si24 and Si25": "4 C at 1.88 to 1.89 Å [SiC₄ tetrahedron]", "C1, C2, C3, C4, C5, C6, C7, C8, C9, C10, C11, C12, C13, C14, C15, C16, C17, C18, C19, C20, C21, C22, C23, C24 and C25": "4 Si at 1.88 to 1.89 Å"}, "shortest_distances_of_other_pairs_Å": {"Si–Si": 3.08}, "lowest_mixture_of_other_formulas": [{"formula": "C", "share_of_atoms": 0.5}, {"formula": "Si", "share_of_atoms": 0.5}], "energy_above_that_mixture_meV_per_atom": -299}, "measured": ["Measured on SiC (phase not stated): band gap 3.0 eV (indirect, at low temperature).", "Measured on SiC (6H, P63mc): band gap 2.9 eV (300 K, indirect).", "Measured on SiC (4H, P63mc): band gap 3.23 eV (300 K).", "Measured on SiC (phase not stated): cohesive energy 283 kcal/mol (heat of vaporization).", "Measured on SiC (phase not stated): cohesive energy 6.15 eV per atom.", "Measured on SiC (F-43m): cohesive energy 6.48 eV per atom (with the zero-point energy taken out).", "Measured: density 3.21 g/cm³ (75R).", "Measured on SiC (β, cubic, F-43m): formation enthalpy -65.3 kJ/mol (298 K).", "Measured on SiC (phase not stated): formation enthalpy -15 kcal/mol (298 K).", "Measured on SiC (3C, F-43m): formation enthalpy -0.325 eV/atom (298 K).", "Measured on SiC (3C, F-43m): smallest direct gap 5.8 eV (X5v-X1c critical point transition, assigned with band calculation, reflectivity).", "Measured on SiC (3C, F-43m): smallest direct gap 6.0 eV (298 K).", "Measured: volume 10.36 Å³/atom (diffraction).", "Measured: volume 10.34 Å³/atom (diffraction)."], "notes_on_the_results": {"notes": ["Through its 4 C, each Si shares corners with 12 Si (Si–C–Si 109 to 110°).", "Another structure of this formula, a measured one (COD 9010158) in space group P6_3mc, is level with the crystal, and has nearly the same volume.", "No moments survive from a start with parallel spins.", "The band gap is indirect, from Γ to the zone-boundary point k = (0, 0.5, 1). The least direct gap lies at the zone-boundary point k = (0.5, 0, 0.5). Here k is in the reciprocal axes of the conventional cell."]}, "run_times": {"relaxation_and_ground_state": ["The learned potential PET-MAD, first guess at the structure, which DFT may not use (50 atoms): 27 s on 4 vCPUs (AMD EPYC).", "r²SCAN single point, 2 runs (50 atoms): 21 s (64 k-points, spin-polarised) and 21 s (169 k-points) on 16 vCPUs (Intel Xeon).", "r²SCAN relaxation (50 atoms, 64 k-points, 4 steps): 34 s on 16 vCPUs (Intel Xeon).", "r²SCAN single point with band energies, 3 runs (50 atoms, 64 k-points): from 19 s (bands at 11 k-points) to 47 s (bands at 30 k-points) on 16 vCPUs (Intel Xeon), summing to 88 s.", "Together these used 46 vCPU-minutes."]}}